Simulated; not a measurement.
{"formula": "Na2PbUSe4", "space_group": "P2/m", "property": "relaxed structure and formation energy", "method": {"name": "r²SCAN+rVV10", "program": "dft", "known_error": "On compounds of Pa to Cm in our tests, with or without rVV10, it missed over 50 measured formation enthalpies by 0.07 to 0.08 eV per atom and 147 volumes by 2.2% on average. Its competing phases and elements may have used any of our builds. Put on one zero, their energies agreed within 0.13 meV per atom in nine of ten, but about one magnetic run in fifty ended in another state."}, "notes": ["A learned potential took the relaxation's first steps, and DFT finished it. No distortion of lower symmetry was looked for, except any that an order of spins or orbitals brings, so the crystal may be unstable against one.", "The values with spin–orbit coupling rest on a further run, with no atom moved and the spins started along c. All the others leave it out. With Pa to Cm we haven't tested the coupling's effect on the formation energy against measurement, and it can differ much between functionals and between programs.", "In our tests the cohesive energies of Th to Cm missed by up to 1 eV per atom.", "Without spin–orbit coupling, which lowers free atoms of Tl, Pb, Bi and Po, the cohesive energy is too high.", "A label such as Na1 counts that element's sites, in the structure's order.", "The formation energy is relative to bcc Na, fcc Pb, α-U and trigonal Se.", "Our list of phases has no other structure of this formula, so none was compared.", "A partly filled 5f shell has several states in r²SCAN, and a calculation can end in one that is up to 0.1 eV per atom above the lowest, with another gap and another ranking of the magnetic orders.", "The moments on uranium are the spins alone, without the orbital moment, which opposes the spin and is usually as large or larger. The real moments on uranium, and their order, may be quite different, or they may vanish.", "Uranium has no stable isotope, so this crystal is radioactive.", "Its gap is called direct or indirect in the zone of the magnetic cell, which is twice as large as the crystal's primitive cell and folds its bands. r²SCAN puts the filled 5f levels of uranium too high and the empty ones too low, so the real gap may be much wider than r²SCAN's.", "r²SCAN+rVV10 can choose the wrong magnetic order, or give one to a crystal that really has none."], "caution": "Some of these results are doubtful; see the notes after them.", "values": {"formation_energy_eV_per_atom": -1.301, "energy_above_hull_meV_per_atom": 15, "cohesive_energy_eV_per_atom": 4.07, "band_gap_eV": 0.69, "gap_is_direct": false, "least_direct_gap_eV": 0.9, "density_g_per_cm3": 6.25, "volume_Å3_per_atom": 26.8, "magnetic_order": "antiferromagnetic", "kind_of_order_is_decided_in_this_method": false, "net_moment_μB_per_formula_unit": 0.0, "formation_energy_with_spin_orbit_eV_per_atom": -1.273, "band_gap_with_spin_orbit_eV": 0.6, "dimensions_of_bonding": 3, "is_polar": false, "nearest_neighbours_Å": {"U–Se": 2.8, "Na–Se": 2.96, "Pb–Se": 3.02}, "neighbours": {"Na1": "6 Se (4 at 3.10 and 2 at 3.18 Å) [NaSe₆ octahedron, angles 87 to 93°]", "Na2": "6 Se (2 at 2.96 and 4 at 2.97 Å) [NaSe₆ octahedron, angles 86 to 94°]", "Pb": "6 Se (2 at 3.02 and 4 at 3.03 Å) [PbSe₆ octahedron, angles 83 to 97°]", "U": "6 Se (2 at 2.80 and 4 at 2.90 Å) [USe₆ octahedron, angles 86 to 94°]", "Se1": "1 U at 2.80 Å, 3 Na (2 at 2.97 and 1 at 3.18 Å) and 2 Pb at 3.03 Å", "Se2": "2 U at 2.90 Å, 3 Na (1 at 2.96 and 2 at 3.10 Å) and 1 Pb at 3.02 Å"}, "lowest_mixture_of_other_formulas": [{"formula": "Na2USe3", "space_group": "C2/m", "share_of_atoms": 0.75, "formation_energy_eV_per_atom": -1.532, "structure_is_by_analogy": true}, {"formula": "PbSe", "space_group": "Fm-3m", "share_of_atoms": 0.25, "formation_energy_eV_per_atom": -0.669, "structure_is_from": "the Materials Project"}], "energy_above_that_mixture_meV_per_atom": 15}, "structure": {"cell": {"a": 7.207, "b": 4.244, "c": 7.431, "beta": 109.41}, "sites": [["Na", "1a", 0, 0, 0], ["Na", "1f", 0, 0.5, 0.5], ["Pb", "1e", 0.5, 0.5, 0], ["U", "1g", 0.5, 0, 0.5], ["Se", "2m", 0.2612, 0, 0.7295], ["Se", "2n", 0.264, 0.5, 0.2688]], "relaxed_in": "r²SCAN+rVV10", "before_relaxation": {"source": "a calculated one from the Alexandria database", "space_group": "P2/m", "cell": {"a": 7.342, "b": 4.25, "c": 7.515, "beta": 109.19}, "sites": [["Na", "1a", 0, 0, 0], ["Na", "1f", 0, 0.5, 0.5], ["Pb", "1e", 0.5, 0.5, 0], ["U", "1g", 0.5, 0, 0.5], ["Se", "2m", 0.2644, 0, 0.7287], ["Se", "2n", 0.2697, 0.5, 0.2727]]}}, "notes_on_the_results": {"notes": ["The hull is built from a list of measured and predicted phases of these elements, in the same method. Most of those were relaxed by a learned potential and then loosely by DFT, which in a few left the potential's cell as it was. Where a further search of such a phase's structure and magnetic order ended lower and lowers the hull, that result counts.", "Through its 6 Se, Na1 shares edges with 6 Na, 4 Pb and 2 U, and corners with 6 U. Through its 6 Se, Na2 shares edges with 6 Na, 2 Pb and 4 U, and corners with 6 Pb. Through its 6 Se, Pb shares edges with 6 Na, 2 Pb and 4 U, and corners with 6 Na. Through its 6 Se, U shares edges with 6 Na, 4 Pb and 2 U, and corners with 6 Na.", "The magnetic order is undecided, since the lowest states are too close to rank with confidence.", "The gap depends on the order: in r²SCAN+rVV10 and on the same k-points, another state, with a net moment of 2.0 μB per formula unit, has a gap that is 0.08 eV narrower.", "Spin–orbit coupling changes the gap by at most a third, and on average narrows the direct gaps by under a third of the least one, so the bands are taken not to be inverted by it."]}, "run_times": {"relaxation_and_ground_state": ["The learned potential PET-OMat, first guess at the structure, which DFT may not use (8 atoms): 8 s on 4 vCPUs (AMD EPYC).", "r²SCAN+rVV10 single point, 6 runs (8 atoms): from 12 s (96 k-points, light settings) to 34 s (100 k-points, spin-polarised, light settings) on 4 vCPUs (Intel Xeon), summing to 2.4 min.", "r²SCAN+rVV10 single point, 12 runs (spin-polarised): from 6 s (16 atoms, 48 k-points, light settings) to 65 s (32 atoms, 24 k-points, light settings) on 16 vCPUs, summing to 5.2 min.", "r²SCAN+rVV10 relaxation (8 atoms, 100 k-points, spin-polarised, 6 steps): 2.5 min on 16 vCPUs (Intel Xeon).", "r²SCAN+rVV10 single point with band energies, 3 runs (16 atoms, spin-polarised): from 25 s (30 k-points, bands at 12 k-points) to 70 s (100 k-points, bands at 118 k-points) on 16 vCPUs (Intel Xeon), summing to 2.7 min.", "r²SCAN+rVV10+SOC single point with band energies, 2 runs (16 atoms, 30 k-points): 85 s (bands at 12 k-points) and 91 s (with a search for the band edges over many further k-points) on 16 vCPUs (Intel Xeon).", "Together these used 3.7 vCPU-hours."]}}